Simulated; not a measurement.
{"series": "Fluorite oxides with 6 Fe on cation sites and 3 anion vacancies, in a cell of 32 formula units, stress-free", "what_changes": "the host", "about": "These values are gathered from the members' own records, and the series may have further members that aren't given here. A pair of members is compared in the methods that have both. The methods disagree on it if two put it in opposite orders, each by more than any stated margin, and it's otherwise too close to tell if one is within that margin. Signs are counted likewise. A percentage is null where the mean size is within the margin. Agreement between methods doesn't show that they're right.", "quantities": [{"quantity": "the monoclinic (P2₁/c) phase's energy over the polar phase's, in meV per formula unit", "methods_and_checks": ["DFT, from structures that the learned potential PET-MAD proposed. Each semilocal functional has its own relaxations, and any other method is a single point on those of r²SCAN+rVV10. The nearest checks against measurements follow, for r²SCAN+rVV10. The tetragonal phase's energy over the monoclinic's at 0 K, against the heats of that change in hot HfO2 and ZrO2: 28% too high on 2 values (mark 30%); the change is 98% off. This missed our marks. Whether the dopants with which one lab found a high remanent polarisation (Y, La, Sr, Ba, Nd, Sm and Er) favour polar over monoclinic HfO2, at 6.25%, more than those with a low one (Al, Ga, In, Mg, Co and Ni): 42 of 42 pairs go the right way. This met our marks. The order within either group wasn't tested. Which way HfO2's phases move with more Y, Sr, Ba, Mg or Ce, against experiment: 5 of 6 go the right way. This met our marks. The wrong one is Mg's."], "members": [{"member": "Hf0.5Zr0.5O2", "note": "Its own record lists a doubt. In the monoclinic phase the DFT code warned of lower_energy_magnetic_state.", "r²SCAN": -70.4, "PBEsol": -66.1, "LDA": -53.7, "HSE06": -85.8}, {"member": "HfO2", "r²SCAN": -70.1, "PBEsol": -67.7, "LDA": -57.7, "HSE06": -81.9}, {"member": "ZrO2", "note": "Its own record lists a doubt. In the monoclinic phase the DFT code warned of lower_energy_magnetic_state.", "r²SCAN": -66.9, "PBEsol": -66.4, "LDA": -54.4, "HSE06": -82.3}]}, {"quantity": "the tetragonal (P4₂/nmc) phase's energy over the polar phase's, in meV per formula unit", "methods_and_checks": ["DFT, from structures that the learned potential PET-MAD proposed. Each semilocal functional has its own relaxations, and any other method is a single point on those of r²SCAN+rVV10. The nearest checks against measurements follow, for r²SCAN+rVV10. The tetragonal phase's energy over the monoclinic's at 0 K, against the heats of that change in hot HfO2 and ZrO2: 28% too high on 2 values (mark 30%); the change is 98% off. This missed our marks. Whether the dopants with which one lab found a high remanent polarisation (Y, La, Sr, Ba, Nd, Sm and Er) favour polar over monoclinic HfO2, at 6.25%, more than those with a low one (Al, Ga, In, Mg, Co and Ni): 42 of 42 pairs go the right way. This met our marks. The order within either group wasn't tested. Which way HfO2's phases move with more Y, Sr, Ba, Mg or Ce, against experiment: 5 of 6 go the right way. This met our marks. The wrong one is Mg's."], "members": [{"member": "Hf0.5Zr0.5O2", "note": "Its own record lists a doubt. The cell that is listed as tetragonal is so only on average. It has distorted with the cell's own period, and only 62% of the Hf and Zr that could have eight bonds keep them. An undistorted tetragonal phase would lie higher.", "r²SCAN": -22.4, "PBEsol": -22.3, "LDA": -27.0, "HSE06": -28.5}, {"member": "HfO2", "note": "Its own record lists a doubt. The cell that is listed as tetragonal is so only on average. It has distorted with the cell's own period, and only 49% of the Hf and Zr that could have eight bonds keep them. An undistorted tetragonal phase would lie higher.", "r²SCAN": -17.7, "PBEsol": -20.1, "LDA": -26.8, "HSE06": -20.1}, {"member": "ZrO2", "note": "Its own record lists a doubt. The cell that is listed as tetragonal is so only on average. It has distorted with the cell's own period, and only 62% of the Hf and Zr that could have eight bonds keep them. An undistorted tetragonal phase would lie higher. In the tetragonal phase the DFT code warned of lower_energy_magnetic_state.", "r²SCAN": -31.1, "PBEsol": -35.5, "LDA": -46.9, "HSE06": -28.3}]}, {"quantity": "the polar phase's gap, in eV", "methods_and_checks": ["DFT, from structures that the learned potential PET-MAD proposed. Each semilocal functional has its own relaxations, and any other method is a single point on those of r²SCAN+rVV10. The gap counts a defect's level. The nearest checks against measurements follow. The HSE06 gap, against a film of Hf0.5Zr0.5O2: 6% too high on 1 value (mark 10%). This met our marks."], "members": [{"member": "Hf0.5Zr0.5O2", "r²SCAN+rVV10": 1.47, "r²SCAN": 1.47, "PBEsol": 0.45, "LDA": 0.2, "HSE06": 3.33}, {"member": "HfO2", "r²SCAN+rVV10": 1.55, "r²SCAN": 1.57, "PBEsol": 0.55, "LDA": 0.29, "HSE06": 3.35}, {"member": "ZrO2", "r²SCAN+rVV10": 1.48, "r²SCAN": 1.46, "PBEsol": 0.48, "LDA": 0.23, "HSE06": 3.35}], "agreement": {"margin": 0.03, "all methods": {"on_each_member's_sign": {"agree": 3, "disagree": 0}, "on_each_pair's_order": {"agree": 0, "disagree": 0, "too_close_to_tell": 3}}, "r²SCAN against r²SCAN+rVV10": {"on_each_member's_sign": {"agree": 3, "disagree": 0}, "on_each_pair's_order": {"agree": 2, "disagree": 0, "too_close_to_tell": 1}, "mean_difference": 0.0, "mean_absolute_difference_as_percent_of_the_mean_size": 0.9, "mean_absolute_difference_in_changes_between_members_as_percent_of_their_mean_size": 50.0}, "PBEsol against r²SCAN+rVV10": {"on_each_member's_sign": {"agree": 3, "disagree": 0}, "on_each_pair's_order": {"agree": 2, "disagree": 0, "too_close_to_tell": 1}, "mean_difference": -1.01, "mean_absolute_difference_as_percent_of_the_mean_size": 67.1, "mean_absolute_difference_in_changes_between_members_as_percent_of_their_mean_size": 25.0}, "LDA against r²SCAN+rVV10": {"on_each_member's_sign": {"agree": 3, "disagree": 0}, "on_each_pair's_order": {"agree": 2, "disagree": 0, "too_close_to_tell": 1}, "mean_difference": -1.26, "mean_absolute_difference_as_percent_of_the_mean_size": 84.0, "mean_absolute_difference_in_changes_between_members_as_percent_of_their_mean_size": 25.0}, "HSE06 against r²SCAN+rVV10": {"on_each_member's_sign": {"agree": 3, "disagree": 0}, "on_each_pair's_order": {"agree": 0, "disagree": 0, "too_close_to_tell": 3}, "mean_difference": 1.84, "mean_absolute_difference_as_percent_of_the_mean_size": 122.9, "mean_absolute_difference_in_changes_between_members_as_percent_of_their_mean_size": 87.5}}}, {"quantity": "the barrier to uniform reversal by the tetragonal structure, in meV per formula unit", "methods_and_checks": ["DFT, from structures that the learned potential PET-MAD proposed. Each semilocal functional has its own relaxations, and any other method is a single point on those of r²SCAN+rVV10. A barrier is its top over the starting state, so it leaves out the larger climb from any lower structure on the way. Barriers have no measured values. The nearest checks against measurements follow, for r²SCAN+rVV10. The steepest slope of a uniform reversal's energy against its polarisation, on the route where it's least, against the coercive fields along c of (111) HfO2 films with Ce, Y or Zr: 7.7 times as large on 5 values (mark 50%). This missed our marks. Films switch by nuclei and moving walls."], "members": [{"member": "Hf0.5Zr0.5O2", "note": "Its own record lists a doubt. In images of the route by the tetragonal structure, the DFT code warned of lower_energy_magnetic_state.", "r²SCAN+rVV10": 39.2, "r²SCAN": 36.9, "PBEsol": 33.8, "LDA": 31.9, "HSE06": 33.4}, {"member": "HfO2", "note": "No value, as the reversed state relaxed to a structure nearer to the tetragonal phase."}, {"member": "ZrO2", "note": "Its own record lists a doubt. In LDA, the reversed state of the route by the tetragonal structure distorted past our own limits for counting it as that phase, or changed its variant. On the route by the tetragonal structure, in r²SCAN+rVV10, r²SCAN and PBEsol, an atom ends on another site than its own, as when it fills a vacancy. That hop is part of the route's energies and of the charge that it moves. The free path reaches the same state as the route by the tetragonal structure over a lower top whose rows are also in step, so that band's barrier may be only an upper bound. The rest of the free path needn't be uniform, though. In images of the route by the tetragonal structure, the DFT code warned of lower_energy_magnetic_state.", "r²SCAN": 15.9, "PBEsol": 15.4, "HSE06": 17.1}]}, {"quantity": "the barrier to uniform reversal across the cation planes, in meV per formula unit", "methods_and_checks": ["DFT, from structures that the learned potential PET-MAD proposed. Each semilocal functional has its own relaxations, and any other method is a single point on those of r²SCAN+rVV10. A barrier is its top over the starting state, so it leaves out the larger climb from any lower structure on the way. Barriers have no measured values. The nearest checks against measurements follow, for r²SCAN+rVV10. The steepest slope of a uniform reversal's energy against its polarisation, on the route where it's least, against the coercive fields along c of (111) HfO2 films with Ce, Y or Zr: 7.7 times as large on 5 values (mark 50%). This missed our marks. Films switch by nuclei and moving walls."], "members": [{"member": "Hf0.5Zr0.5O2", "note": "Its own record lists a doubt. In images of the route across the cation planes, the DFT code warned of lower_energy_magnetic_state. In the top of the route across the cation planes the DFT code warned of lower_energy_magnetic_state.", "r²SCAN+rVV10": 137.1, "r²SCAN": 148.0, "PBEsol": 129.0, "LDA": 122.3, "HSE06": 168.2}, {"member": "HfO2", "note": "Its own record lists a doubt. In images of the route across the cation planes, the DFT code warned of lower_energy_magnetic_state.", "r²SCAN+rVV10": 165.7, "r²SCAN": 177.3, "PBEsol": 159.1, "LDA": 153.0, "HSE06": 191.1}, {"member": "ZrO2", "note": "Its own record lists a doubt. On the route across the cation planes, in r²SCAN, an atom ends on another site than its own, as when it fills a vacancy. That hop is part of the route's energies and of the charge that it moves.", "r²SCAN+rVV10": 114.9, "r²SCAN": 130.2, "PBEsol": 115.5, "LDA": 112.7, "HSE06": 146.9}], "agreement": {"margin": 2.0, "all methods": {"on_each_member's_sign": {"agree": 3, "disagree": 0}, "on_each_pair's_order": {"agree": 3, "disagree": 0}}, "r²SCAN against r²SCAN+rVV10": {"on_each_member's_sign": {"agree": 3, "disagree": 0}, "on_each_pair's_order": {"agree": 3, "disagree": 0}, "mean_difference": 12.6, "mean_absolute_difference_as_percent_of_the_mean_size": 9.0, "mean_absolute_difference_in_changes_between_members_as_percent_of_their_mean_size": 8.7}, "PBEsol against r²SCAN+rVV10": {"on_each_member's_sign": {"agree": 3, "disagree": 0}, "on_each_pair's_order": {"agree": 3, "disagree": 0}, "mean_difference": -4.7, "mean_absolute_difference_as_percent_of_the_mean_size": 3.7, "mean_absolute_difference_in_changes_between_members_as_percent_of_their_mean_size": 17.1}, "LDA against r²SCAN+rVV10": {"on_each_member's_sign": {"agree": 3, "disagree": 0}, "on_each_pair's_order": {"agree": 3, "disagree": 0}, "mean_difference": -9.9, "mean_absolute_difference_as_percent_of_the_mean_size": 7.1, "mean_absolute_difference_in_changes_between_members_as_percent_of_their_mean_size": 24.8}, "HSE06 against r²SCAN+rVV10": {"on_each_member's_sign": {"agree": 3, "disagree": 0}, "on_each_pair's_order": {"agree": 3, "disagree": 0}, "mean_difference": 29.5, "mean_absolute_difference_as_percent_of_the_mean_size": 21.2, "mean_absolute_difference_in_changes_between_members_as_percent_of_their_mean_size": 13.0}}}, {"quantity": "the barrier on the lowest free path found, in meV per formula unit", "methods_and_checks": ["DFT, from structures that the learned potential PET-MAD proposed. Each semilocal functional has its own relaxations, and any other method is a single point on those of r²SCAN+rVV10. A barrier is its top over the starting state, so it leaves out the larger climb from any lower structure on the way. On a free path the rows of atoms needn't reverse in step, so its barrier depends on the cell's size. The main method is r²SCAN+rVV10. The other methods have only the saddle that is highest in the main one. Barriers have no measured values. The nearest checks against measurements follow, for r²SCAN+rVV10. The steepest slope of a uniform reversal's energy against its polarisation, on the route where it's least, against the coercive fields along c of (111) HfO2 films with Ce, Y or Zr: 7.7 times as large on 5 values (mark 50%). This missed our marks. Films switch by nuclei and moving walls."], "members": [{"member": "Hf0.5Zr0.5O2", "note": "Its own record lists a doubt. In PBEsol no saddle was found near the free path's top, so it has no value there. In PET-MAD the free path passes through a structure 34 meV per formula unit below both polar states. The barrier that is given counts from the start, and the climb out of that structure is larger. On the free path HSE06 has only a point at the r²SCAN+rVV10 top, and is much lower there. Its own top may lie elsewhere on that path and be higher. The free path's top lies at 0.06 eV a cell in PET-MAD and 0.82 in r²SCAN+rVV10, where an atom has moved 0.59 Å from the path. So the search is a poor guide here, and it wasn't tested that this saddle still joins the two states.", "r²SCAN+rVV10": 25.4, "r²SCAN": 21.2, "LDA": 24.7, "HSE06": 15.2}, {"member": "HfO2", "note": "No value, for a reason that its own record gives."}, {"member": "ZrO2", "note": "Its rows are in step at its top. Not every route had a reversed state to search towards. The free path began as the route by the tetragonal structure. Its own record lists a doubt. On the route by the tetragonal structure, in r²SCAN+rVV10, r²SCAN and PBEsol, an atom ends on another site than its own, as when it fills a vacancy. That hop is part of the route's energies and of the charge that it moves. In PET-MAD the free path passes through a structure 38 meV per formula unit below both polar states. The barrier that is given counts from the start, and the climb out of that structure is larger. On the free path HSE06 has only a point at the r²SCAN+rVV10 top, and is much lower there. Its own top may lie elsewhere on that path and be higher. r²SCAN+rVV10 found no saddle near the free path's top, which was only relaxed across PET-MAD's path, and wasn't relaxed in other functionals. The free path's top lies at -0.72 eV a cell in PET-MAD and 0.16 in r²SCAN+rVV10, where an atom has moved 0.18 Å from the path. So the search is a poor guide here, and it wasn't tested that this saddle still joins the two states.", "HSE06": 2.1}]}, {"quantity": "the polarisation that reverses by the tetragonal structure, in μC/cm²", "methods_and_checks": ["DFT, from structures that the learned potential PET-MAD proposed. Each semilocal functional has its own relaxations, and any other method is a single point on those of r²SCAN+rVV10. The nearest checks against measurements follow, for r²SCAN+rVV10. The polarisation by the tetragonal route, against spontaneous ones inferred from Y-doped HfO2 films: 12% off on 3 values (mark 20%). This met our marks. That polarisation, against √3 times the remanent one of (111) HfO2 films with Ce, Y or Zr: 2.1 times as large on 5 values (mark 20%); the changes are 46% off; 2 of 2 go the right way. This missed our marks. A remanent value counts only the part of a film that is polar and switches."], "members": [{"member": "Hf0.5Zr0.5O2", "note": "Its own record lists a doubt. In images of the route by the tetragonal structure, the DFT code warned of lower_energy_magnetic_state.", "r²SCAN+rVV10": 43.5, "r²SCAN": 41.5, "PBEsol": 43.7}, {"member": "HfO2", "note": "No value, as the reversed state relaxed to a structure nearer to the tetragonal phase."}, {"member": "ZrO2", "note": "Its own record lists a doubt. In LDA, the reversed state of the route by the tetragonal structure distorted past our own limits for counting it as that phase, or changed its variant. On the route by the tetragonal structure, in r²SCAN+rVV10, r²SCAN and PBEsol, an atom ends on another site than its own, as when it fills a vacancy. That hop is part of the route's energies and of the charge that it moves. In images of the route by the tetragonal structure, the DFT code warned of lower_energy_magnetic_state.", "r²SCAN+rVV10": 36.7, "r²SCAN": 34.5, "PBEsol": 36.5}], "agreement": {"margin": 0.3, "all methods": {"on_each_member's_sign": {"agree": 2, "disagree": 0}, "on_each_pair's_order": {"agree": 1, "disagree": 0}}, "r²SCAN against r²SCAN+rVV10": {"on_each_member's_sign": {"agree": 2, "disagree": 0}, "on_each_pair's_order": {"agree": 1, "disagree": 0}, "mean_difference": -2.1, "mean_absolute_difference_as_percent_of_the_mean_size": 5.2, "mean_absolute_difference_in_changes_between_members_as_percent_of_their_mean_size": 2.9}, "PBEsol against r²SCAN+rVV10": {"on_each_member's_sign": {"agree": 2, "disagree": 0}, "on_each_pair's_order": {"agree": 1, "disagree": 0}, "mean_difference": 0.0, "mean_absolute_difference_as_percent_of_the_mean_size": 0.5, "mean_absolute_difference_in_changes_between_members_as_percent_of_their_mean_size": 5.9}}}, {"quantity": "the polarisation that reverses across the cation planes, in μC/cm²", "methods_and_checks": ["DFT, from structures that the learned potential PET-MAD proposed. Each semilocal functional has its own relaxations, and any other method is a single point on those of r²SCAN+rVV10. The nearest checks against measurements follow, for r²SCAN+rVV10. The polarisation by the tetragonal route, against spontaneous ones inferred from Y-doped HfO2 films: 12% off on 3 values (mark 20%). This met our marks. That polarisation, against √3 times the remanent one of (111) HfO2 films with Ce, Y or Zr: 2.1 times as large on 5 values (mark 20%); the changes are 46% off; 2 of 2 go the right way. This missed our marks. A remanent value counts only the part of a film that is polar and switches."], "members": [{"member": "Hf0.5Zr0.5O2", "note": "Its own record lists a doubt. In images of the route across the cation planes, the DFT code warned of lower_energy_magnetic_state.", "r²SCAN+rVV10": 72.4, "r²SCAN": 73.8, "PBEsol": 72.9}, {"member": "HfO2", "note": "Its own record lists a doubt. In images of the route across the cation planes, the DFT code warned of lower_energy_magnetic_state.", "r²SCAN+rVV10": 74.5, "r²SCAN": 75.9, "PBEsol": 74.5}, {"member": "ZrO2", "note": "Its own record lists a doubt. On the route across the cation planes, in r²SCAN, an atom ends on another site than its own, as when it fills a vacancy. That hop is part of the route's energies and of the charge that it moves.", "r²SCAN+rVV10": 73.2, "r²SCAN": 78.4, "PBEsol": 74.7}], "agreement": {"margin": 0.3, "all methods": {"on_each_member's_sign": {"agree": 3, "disagree": 0}, "on_each_pair's_order": {"agree": 2, "disagree": 1}}, "r²SCAN against r²SCAN+rVV10": {"on_each_member's_sign": {"agree": 3, "disagree": 0}, "on_each_pair's_order": {"agree": 2, "disagree": 1}, "mean_difference": 2.67, "mean_absolute_difference_as_percent_of_the_mean_size": 3.6, "mean_absolute_difference_in_changes_between_members_as_percent_of_their_mean_size": 181.0}, "PBEsol against r²SCAN+rVV10": {"on_each_member's_sign": {"agree": 3, "disagree": 0}, "on_each_pair's_order": {"agree": 2, "disagree": 0, "too_close_to_tell": 1}, "mean_difference": 0.667, "mean_absolute_difference_as_percent_of_the_mean_size": 0.9, "mean_absolute_difference_in_changes_between_members_as_percent_of_their_mean_size": 71.4}}}]}